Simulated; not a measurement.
{"formula": "LaNiGe3", "space_group": "Cmmm", "property": "Bader charges", "method": {"name": "r²SCAN, with Bader's analysis of the density", "program": "our DFT code", "known_error": "In our tests on over 100 crystals, our DFT code's and VASP's mean charges of an element differed by 0.01 e in the median, and by about 0.3 e at most, in perchlorates, where our DFT code's match a calculation with all the electrons."}, "notes": ["Sites are numbered by element in the order of the structure's list, and are given only where an element's atoms differ by 0.05 e or more.", "A Bader charge is not an oxidation state: in a salt it's usually smaller, and in an alloy it also counts how the atoms share the space.", "Our own script averages the atoms' charges, and gives any maximum of the density on a bond between two like atoms of a non-metal or metalloid to those atoms.", "Electrons between the atoms, as in an electride, count as an atom's unless the density has a maximum there.", "The remaining notes are on the crystal's structure and ground state.", "Another structure of this formula, one from the Materials Project in space group I4mm, lies 7 meV per atom below the crystal."], "values": {"mean_charges_e": {"La": 1.47, "Ni": -0.42, "Ge": -0.35}, "charges_of_unlike_sites_e": {"Ge1": -0.13, "Ge2": -0.11, "Ge3": -0.81}, "mean_basin_volumes_Å3": {"La": 21.4, "Ni": 14.4, "Ge": 20.4}}, "structure": {"cell": {"a": 4.175, "b": 21.932, "c": 4.233}, "sites": [["La", "4i", 0, 0.1676, 0], ["Ni", "4j", 0, 0.3928, 0.5], ["Ge", "4i", 0, 0.444, 0], ["Ge", "4j", 0, 0.0561, 0.5], ["Ge", "4j", 0, 0.2842, 0.5]], "relaxed_in": "r²SCAN", "starting_structure": "a calculated one from the Alexandria database"}, "ground_state": {"method": "r²SCAN", "program": "our DFT code", "energy_above_hull_meV_per_atom": 19, "magnetic_order": "none"}, "run_times": {"this_property": ["Our DFT code, r²SCAN single point with Bader charges (10 atoms, 480 k-points): 92 s on 4 vCPUs (Intel Xeon)."]}}